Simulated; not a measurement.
{"formula": "Ca2MgPd4Ge3", "space_group": "P-4m2", "property": "optical response and colour of a metal", "method": {"name": "r²SCAN", "program": "dft", "known_error": "In our tests on 21 metals, its reflectance near 633 nm missed the measured one by 4 percentage points in the median, but by 19 to 28 in copper, TiN and AuAl₂, and in an earlier test by 38 in VN."}, "notes": ["The spectrum is that of independent particles, without local fields or spin–orbit coupling. The free electrons' damping isn't calculated, but taken as 0.1 eV. The transitions between bands are smeared by 0.1 eV, and their lifetimes, which would smooth peaks and dips, are left out.", "A reflectance is a flat surface's at normal incidence, and the colour is that of its mirror reflection in daylight. They and ε are means over polarisations. The film is free-standing and has that mean ε, and the sunlight is AM1.5G. The sphere is far smaller than the wavelength, and a value for a range is a mean over photon energy. The dip is the lowest clear local minimum from 390 to 750 nm, and its place is only rough.", "The lowest plasmon is taken as the first energy at which ε₁ rises through zero with an ε₂ under 2, or under 5 if that zero is sharp. The strongest peak of energy loss can lie far higher. Over 8 eV ε₁ often grazes zero, so the plasmon can be many eV wide, and another zero could have counted. Its energy hasn't been tested against measurement."], "structure": {"cell": {"a": 4.233, "c": 10.618}, "sites": [["Ca", "2g", 0, 0.5, 0.2588], ["Mg", "1a", 0, 0, 0], ["Pd", "1c", 0.5, 0.5, 0.5], ["Pd", "1d", 0, 0, 0.5], ["Pd", "2g", 0, 0.5, 0.8579], ["Ge", "1b", 0.5, 0.5, 0], ["Ge", "2g", 0, 0.5, 0.6274]], "relaxed_in": "r²SCAN", "starting_structure": "a calculated one from the Alexandria database"}, "values": {"unscreened_plasma_energy_of_free_electrons_eV": 4.77, "least_unscreened_plasma_energy_over_polarisations_eV": 4.0, "polarisation_of_plasmon_and_onset": "across c", "lowest_plasmon_eV": 12.76, "interband_onset_eV": null, "reflectance_percent": {"450 nm": 46, "550 nm": 63, "633 nm": 65, "650 nm": 65}, "permittivity_at_633_nm": {"ε1": -9.3, "ε2": 10}, "dip_in_reflectance": {"wavelength_nm": 400, "reflectance_percent": 33}, "interband_ε2": {"0.5 eV": 77, "0.75 eV": 47, "1 eV": 29, "1.25 eV": 21, "1.5 eV": 19, "2 eV": 9.8, "3 eV": 6.0, "5 eV": 5.5}, "plasmonic_quality_−ε1/ε2_at_633_nm": 0.89, "colour_CIELAB": {"L*": 83, "a*": -2, "b*": 16, "C*": 16}, "sunlight_absorbed_by_an_opaque_piece_percent": 33, "daylight_through_a_10_nm_film_percent": 45, "width_of_hyperbolic_range_eV": 0.0, "absorption_of_a_small_sphere_in_water_um2_per_um3": {"400 to 700 nm": 33, "700 to 1350 nm": 5.5}, "mean_interband_ε2_from_800_to_2500_nm": 35}, "ground_state": {"method": "r²SCAN", "program": "dft", "energy_above_hull_meV_per_atom": 42, "magnetic_order": "none"}, "notes_on_the_results": {"notes": ["The free electrons' plasma energy is 4.77 eV (5.1 across c and 4.0 along c). The plasmon is given for light polarised across c, where the crystal conducts best. That polarisation's ε₁ first rises through zero at 4.29 eV, but with an ε₂ of 5.2 that is too damped to count as a plasmon. The lowest zero that is sharp, or has little loss, is the plasmon at 12.76 eV. By axis, the lowest plasmons are: none under 8 eV (a zero at 4.29 eV is too damped) across c and 3.02 eV along c.", "Up to 8 eV, the mean ε₂ of the transitions between bands has a local peak of 7.2 at 3.3 eV. For light polarised across c, the ε₂ of the transitions between bands is already over 1 at 0.3 eV, the lowest energy that is looked at, so no onset is given. A clear window, in which it stays under 1 just above the plasmon, is looked for only where the plasmon lies under 5 eV.", "At 633 nm, by axis, ε is −5.3 + 12i across c and −17 + 7.6i along c. Depending on the polarisation, it reflects 56% across c and 84% along c, a contrast of 27 points by the unrounded values.", "Between 0.5 and 5 eV, a small sphere of it in water absorbs with its most prominent peak at 2.79 eV, where its cross-section for each volume is 59 μm² per μm³ and ε is −3.2 + 2.6i for the polarisation that absorbs most. The sphere's plasmon needs ε₁ near −3.5 and a small ε₂.", "From 4.30 eV to 6.87 eV, ε₁ is negative for one polarisation and positive for another, and that is the widest of several such stretches. But to count as hyperbolic it has to be larger in size than ε₂ in both, and no such range is 0.05 eV wide. Within that stretch it comes nearest at 4.88 eV, where ε is 0.54 + 5.2i across c and −0.71 + 6.3i along c."]}, "run_times": {"this_property": ["r²SCAN single point with independent-particle optics (10 atoms, 300 k-points, 75-point k-mesh for the optics, 162 bands, k·p interpolation between the k-points): 55 s on 4 vCPUs (AMD EPYC)."]}}